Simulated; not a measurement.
{"formula": "Sc4IrCu2Al", "space_group": "R-3m", "property": "surface energy and work function", "of": {"face": "(1 0 -1 1)", "terminations": ["Al, with Sc at 0.51 Å beneath it as cut", "Sc, with Cu at 0.51 Å, Sc at 0.99 Å and Ir at 1.46 Å beneath it as cut"]}, "method": {"name": "r²SCAN on a slab", "program": "dft", "known_error": "In our r²SCAN tests, work functions were 0.2 eV too low on average and up to 0.7 (37 faces of 16 crystals), and five elements' mean surface energies within 21% of measurement; compounds' are untested."}, "notes": ["The surface stress is rough: in our test on one face of a metal, it went from 0.8 to 1.9 N/m with the mesh and the thickness.", "The cut breaks 16.8 Sc–Cu (2.73 to 2.95 Å), 14.0 Sc–Sc (3.15 to 3.46 Å), 11.2 Sc–Al (2.88 to 2.96 Å), 8.4 Cu–Al (3.16 Å) and 5.6 Sc–Ir (2.80 Å) bonds per nm², for the two new faces together.", "The slab's two sides differ, so its energy and stress are their means, and any pair of numbers is in the order of the terminations.", "The slab is bare and stoichiometric. A learned potential (PET-OMat) chose its cut and starting positions, from which r²SCAN relaxed it, with its middle held. A reconstruction may have been missed, and no other thickness was tried.", "The values leave out spin–orbit coupling."], "values": {"mean_surface_energy_J_per_m2": 1.68, "work_function_eV": [3.85, 3.2], "mean_tensile_surface_stress_averaged_over_directions_N_per_m": 1.4, "outer_atoms_move_out_from_slab_middle_A": [{"Al": -0.09}, {"Sc": -0.15}]}, "structure": {"cell": {"a": 4.619, "c": 22.794}, "sites": [["Sc", "6c", 0, 0, 0.1185], ["Sc", "6c", 0, 0, 0.3702], ["Ir", "3a", 0, 0, 0], ["Cu", "6c", 0, 0, 0.241], ["Al", "3b", 0, 0, 0.5]], "relaxed_in": "r²SCAN", "starting_structure": "a calculated one from the Alexandria database", "slab": {"atoms": 24, "thickness_A": 11.8, "surface_cell": {"a": 4.62, "b": 8.05, "gamma": 106.7}}}, "ground_state": {"method": "r²SCAN", "program": "dft", "energy_above_hull_meV_per_atom": 14, "magnetic_order": "none"}, "notes_on_the_results": {"notes": ["Another cut of this face gives 1.6 J/m²."]}, "run_times": {"this_property": ["The learned potential PET-OMat, first guess at the structure, which DFT may not use (8 atoms): 7 s on 4 vCPUs (AMD EPYC).", "The learned potential PET-OMat, screening and relaxations of candidate slabs, 4 runs (at most 112 atoms): from 29 s (1 face) to 3.7 min (14 faces) on 16 vCPUs (AMD EPYC), summing to 5.4 min.", "r²SCAN relaxation in a fixed cell, 4 runs (cell with vacuum): from 20 s (16 atoms, 64 k-points, 5 steps) to 2.8 min (48 atoms, 24 k-points, 6 steps) on 16 vCPUs, summing to 4.8 min.", "r²SCAN single point, 5 runs: from 21 s (8 atoms, 1,512 k-points) to 1.9 min (24 atoms, 84 k-points, cell with vacuum) on 16 vCPUs, summing to 6.0 min.", "r²SCAN single point, 3 runs: from 67 s (16 atoms, 144 k-points, cell with vacuum) to 3.1 min (8 atoms, 1,428 k-points) on 4 vCPUs (Intel Xeon), summing to 5.8 min.", "Together these used 4.7 vCPU-hours.", "These runs were for 4 cuts of its faces together."]}}